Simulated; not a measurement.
{"formula": "Tl2Mn2O7", "space_group": "Fd-3m", "property": "lattice thermal conductivity", "of": {"temperature_K": 300}, "method": {"name": "the phonons' Boltzmann equation with three-phonon, four-phonon and isotope scattering but none by spins, and wave-like tunnelling between branches, on forces from r²SCAN+U", "program": "The DFT code, phono3py 4.13 and FourPhonon 1.3, with our own scripts for the force constants", "known_error": "In our test of r²SCAN near 300 K on 44 crystals that are bonded in three dimensions, it lay typically 13% above single crystals' measured values and 50% above polycrystals', and one in ten was off by a factor of 2. None of those was a metal or a magnet, or held hydrogen."}, "notes": ["The crystal is taken as perfectly ordered, and any mixing of its elements on one kind of site, as in a solid solution, would usually lower the conductivity, and greatly if their masses differ widely.", "The conductivity is a mean over directions, for the perfect lattice as it is at 0 K, whether or not that survives to this temperature.", "The force constants were fitted to the forces in 32 randomly displaced supercells, without the long-range forces of Born charges, for which the crystal's gap in r²SCAN+U is too narrow.", "The forces are those of the ferromagnetic state that was calculated, at 0 K. Heat that the spins carry is left out, and so is their scattering of phonons. That scattering would lower the lattice's part, above all where the spins are disordered. In our test at 300 K, MnF₂, MnO and MnTe, and NiO and Fe₂O₃ with a U, came out at 0.7 to 1.4 times their measured conductivities, but Cr₂O₃ at 3.4 times.", "The strongest bonds set the cubic forces' share, which says little of a loosely held atom.", "The carriers' medians are weighted by the heat that each mode carries, and that of the free path needn't be the product of the other two. These medians follow whichever modes still carry the heat, so more scattering can raise them.", "Branches are counted from the lowest at each wavevector.", "The phonons' mesh has 343 wavevectors, and a listed mode's share of the heat is that of all its equivalent wavevectors together. The modes nearest Γ also stand for the longer waves that the mesh misses, so their shares, and those of the lowest frequencies, depend on the mesh.", "Tunnelling between branches is in the conductivity, and is left out of the shares of the heat and of the medians.", "The heat capacity and the diffusivity too are the vibrations' alone.", "Wavevectors q are in the reciprocal axes of the conventional cell.", "The vibrations are calculated without spin–orbit coupling, which can shift them with such heavy atoms.", "The remaining notes are on the crystal's structure and ground state.", "In our tests on oxides, the gap in r²SCAN with a U missed measured ones by 0.5 eV on average, and was about as often too wide as too narrow.", "r²SCAN+U can choose the wrong magnetic order, or give one to a crystal that really has none."], "structure": {"origin_choice": 2, "cell": {"a": 9.92}, "sites": [["Tl", "16c", 0, 0, 0], ["Mn", "16d", 0.5, 0.5, 0.5], ["O", "8a", 0.125, 0.125, 0.125], ["O", "48f", 0.4247, 0.125, 0.125]], "relaxed_in": "r²SCAN+U (U = 1.7 eV on Mn)", "starting_structure": "a calculated one from the Materials Project"}, "values": {"conductivity_W_per_m_K": 3.3, "isotopically_pure_conductivity_W_per_m_K": 3.3, "conductivity_in_100_nm_grains_W_per_m_K": 2.6, "frequency_below_which_heat_is_carried_in_100_nm_grains_cm-1": {"50%": 88, "90%": 435}, "percent_of_heat_by_the_lowest_three_branches_in_100_nm_grains": 23, "lattice_thermal_diffusivity_mm2_per_s": 1.1, "isochoric_heat_capacity_MJ_per_m3_K": 2.88, "heat_carriers": {"median_free_path_nm": 16, "median_speed_km_per_s": 2.8, "median_lifetime_ps": 6.9, "percent_of_heat_capacity_that_carries_half_the_heat": 0.54}, "frequency_below_which_heat_is_carried_cm-1": {"50%": 55, "90%": 397}, "percent_of_heat_by_frequency_cm-1": {"0 to 50": 36, "50 to 100": 28, "100 to 150": 4, "150 to 200": 9, "200 to 250": 4, "250 to 300": 3, "300 to 350": 4, "350 to 400": 2, "400 to 450": 4, "450 to 500": 2, "over 500": 4}, "percent_of_heat_by_branch": {"1": 11, "2": 14, "3": 4, "4": 2, "5": 2, "6": 27, "7 to 66": 41}, "modes_that_carry_the_most_heat": [{"branch": 6, "at": "q = (2/7, 0, 0)", "equivalent_wavevectors": 6, "frequency_cm-1": 55, "speed_km_per_s": 5.0, "lifetime_ps": 28, "percent_of_heat": 13.4}, {"branch": 6, "at": "q = (1/7, 1/7, 1/7)", "equivalent_wavevectors": 8, "frequency_cm-1": 48, "speed_km_per_s": 5.2, "lifetime_ps": 13, "percent_of_heat": 9.9}, {"branch": 1, "at": "q = (1/7, 1/7, 1/7)", "equivalent_wavevectors": 8, "frequency_cm-1": 26, "speed_km_per_s": 2.8, "lifetime_ps": 33, "percent_of_heat": 7.2}, {"branch": 2, "at": "q = (1/7, 1/7, 1/7)", "equivalent_wavevectors": 8, "frequency_cm-1": 26, "speed_km_per_s": 2.8, "lifetime_ps": 33, "percent_of_heat": 7.2}, {"branch": 2, "at": "q = (2/7, 2/7, 0)", "equivalent_wavevectors": 12, "frequency_cm-1": 40, "speed_km_per_s": 2.2, "lifetime_ps": 26, "percent_of_heat": 4.0}, {"branch": 6, "at": "q = (2/7, 2/7, 0)", "equivalent_wavevectors": 12, "frequency_cm-1": 73, "speed_km_per_s": 3.9, "lifetime_ps": 7.0, "percent_of_heat": 3.5}, {"branch": 7, "at": "q = (3/7, 1/7, 1/7)", "equivalent_wavevectors": 24, "frequency_cm-1": 81, "speed_km_per_s": 3.2, "lifetime_ps": 4.2, "percent_of_heat": 2.4}, {"branch": 3, "at": "q = (3/7, 1/7, 1/7)", "equivalent_wavevectors": 24, "frequency_cm-1": 44, "speed_km_per_s": 2.0, "lifetime_ps": 8.2, "percent_of_heat": 1.8}], "heat_capacity_weighted_anharmonic_linewidth_percent_of_frequency": 3.4, "cubic_forces_at_classical_thermal_displacements_percent_of_harmonic": 13, "four_phonon_percent_of_heat_carrying_phonons_scattering": 14, "tunnelling_percent_of_conductivity": 21}, "ground_state": {"method": "r²SCAN+U", "program": "dft", "energy_above_hull_meV_per_atom": 0, "magnetic_order": "ferromagnetic"}, "notes_on_the_results": {"notes": ["The conductivity would be 14% higher without four-phonon scattering, and unchanged in the relaxation-time approximation.", "Our own correction for the longest sound waves, which phono3py's mesh samples poorly, gives 14% of the conductivity.", "The grains' walls are taken to scatter every phonon. The conductivity in grains includes 0.69 W/(m K) of tunnelling, which was calculated again with the walls' scattering added to the modes' widths.", "Tunnelling isn't calculated again for the mean values without four-phonon scattering and with one isotope of each element, but is held at 0.69 W/(m K).", "By the fitted force constants, the lowest optical mode at Γ is 40 cm⁻¹, with 100% of its kinetic energy on Tl; and the lowest mode of the waves that double the cell, at L, is 42 cm⁻¹, moving the atoms mostly across the wavevector, with 100% of its kinetic energy on Tl. A mode can be low because its atoms are heavy, so these shares needn't show which atom is held most loosely.", "A separate calculation of its harmonic spectrum, by frozen waves, found no imaginary mode at its own wavevectors.", "The remaining notes are on the crystal's structure and ground state.", "The gap depends on the magnetic order: on the k-points of the final runs in r²SCAN+U, an order with opposed spins at +12.3 meV per Mn has a gap about 0.7 eV wider than the given order's."]}, "run_times": {"this_property": ["Drawing of randomly displaced supercells: 2 s on 4 vCPUs (AMD EPYC).", "r²SCAN+U single point, 36 runs (spin-polarised): from 55 s (66 atoms, 24 k-points) to 6.3 min (110 atoms, 50 k-points) on 16 vCPUs, summing to 71 min.", "phono3py and FourPhonon, phonon Boltzmann transport with three-phonon scattering and randomly sampled four-phonon processes, after a fit of force constants to given forces (22 atoms, 343 three-phonon q-points): 2.6 min on 16 vCPUs (AMD EPYC).", "Together these used 20 vCPU-hours."]}}